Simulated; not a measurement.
{"material": "amorphous C₄₈N₂₂Si₁₆H₁₄ at 2.307 g/cm³", "family": "covalent amorphous films", "design": {"base": "C", "second": "N", "second_percent": 22, "third": "H", "third_percent": 14, "fourth": "Si", "fourth_percent": 16, "packing": 76}, "nominal_atomic_percent": {"C": 48.0, "H": 14.0, "N": 22.0, "Si": 16.0}, "method": "One cell of this glass, which learned potentials quenched from the melt and DFT then relaxed. One cell's values scatter about the glass's. Springs hindered gas molecules from forming while it was hot, and where there is Si they also hinder any O from bonding to C or H. The density is an input. So fast a quench leaves far more dangling bonds than a real film has, and the composition may really crystallise or unmix. VASP then calculated the cells in r²SCAN+rVV10 at one k-point, without spin. A cell counts as relaxed if no force is over 0.15 eV/Å. A learned potential proposes how the ions follow a strain or a field, and directions in which it slides are pinned. That can leave one cell's modulus a fifth too high. The moduli are Voigt's averages, an upper bound. Neighbours are counted within 0.4 Å of the sum of their covalent radii but not across four-membered rings, and their means are over the atoms other than hydrogen. The mean bond length averages each kind of bond's median, and leaves out bonds to hydrogen. The formation energy is from the elements' crystals and molecules, whose runs had their own cutoff and k-meshes, with no correction. The electrons' responses are plain r²SCAN's. The spectrum is of independent electrons on a finer mesh, with the empty bands raised by HSE06's shift. The index is at 633 nm, from ε∞ in a finite field, with that spectrum's dispersion. A defect's absorption can pull a cell's index below √ε∞.", "check_against_measurements": {"summary": "Against measurements on deposited films, at their measured densities, this method's mean error, and its root-mean-square error in a change, were: Young's modulus 15% high and 31% (9 cases, and 4 with no value); index 31% high and 76% (10 cases, and 7 with no value); dielectric constant κ 4% low and 23% (13 cases, and 1 with no value). Over amorphous materials of all sorts, they were 1% high and 2% for 50 bond lengths, and 1% high and 13% for 53 coordination numbers. The index did no better than predicting no change. No formation energy or thermal conductivity was compared.", "properties": {"Young's modulus": {"bar": "missed, with an error in a change of 31%, against a bar of 22% and 143% for predicting no change", "least_change_taken_as_resolved": "37%"}, "dielectric constant κ": {"bar": "missed, with an error in a change of 23%, against a bar of 15% and 40% for predicting no change", "least_change_taken_as_resolved": "27%"}, "mean bond length": {"bar": "missed, with an error in a change of 2.7% among films, against a bar of 2% and 22% for predicting no change", "least_change_taken_as_resolved": "4%"}, "mean coordination number": {"bar": "missed, with an error in a change of 13% (15% among films), against a bar of 10% and 69% for predicting no change", "least_change_taken_as_resolved": "17%"}}, "failed": {"refractive index": "an error in a change of 76%, against a bar of 3.5% and 18% for predicting no change"}}, "atoms_in_the_cell": {"C": 53, "H": 16, "N": 24, "Si": 17}, "density_g_per_cm3": 2.307, "youngs_modulus_gpa": 182.77, "mean_coordination": 3.191, "mean_bond_length_angstrom": 1.592, "formation_energy_ev_per_atom": -0.062, "pressure_gpa": -0.992, "bulk_modulus_gpa": 112.864, "shear_modulus_gpa": 74.29, "hse06_gap_between_levels_at_gamma_ev": 0.512, "failures": ["It gave no response to a field. The electrons didn't reach self-consistency."], "structure_from_the_learned_potential": {"cubic_cell_side_angstrom": 10.181, "positions_angstrom": {"C": [[9.236, 7.061, 9.119], [3.093, 8.19, 2.406], [9.764, 6.046, 4.401], [2.916, 9.609, 6.539], [7.681, 5.26, 9.929], [8.833, 4.627, 6.326], [7.476, 10.124, 10.143], [0.849, 7.67, 6.728], [2.842, 9.591, 9.002], [1.419, 4.336, 3.489], [9.209, 6.416, 7.797], [2.019, 4.443, 4.825], [1.38, 4.956, 5.937], [8.288, 2.486, 7.592], [0.178, 8.068, 2.912], [7.85, 4.615, 8.669], [7.031, 3.049, 0.748], [0.384, 6.638, 3.241], [5.661, 7.546, 2.064], [10.112, 3.631, 0.128], [8.545, 5.228, 7.64], [2.13, 8.568, 1.421], [9.922, 9.315, 8.193], [6.543, 9.798, 1.116], [9.139, 2.397, 5.295], [0.907, 8.735, 7.575], [7.694, 1.093, 9.399], [1.042, 5.454, 2.662], [7.563, 7.796, 0.35], [2.845, 8.877, 0.108], [4.312, 8.018, 1.707], [9.122, 8.534, 8.999], [8.113, 6.616, 10.002], [8.109, 8.925, 9.826], [0.651, 0.223, 1.672], [7.915, 5.466, 2.979], [10.132, 5.526, 5.797], [4.135, 8.402, 0.385], [10.054, 6.687, 6.741], [7.316, 2.429, 9.703], [8.836, 3.102, 6.39], [6.591, 8.281, 1.176], [7.24, 4.447, 0.813], [7.727, 5.086, 5.353], [7.082, 5.073, 2.111], [8.473, 5.641, 4.18], [8.473, 1.181, 8.143], [6.328, 7.84, 3.34], [7.659, 3.239, 8.586], [9.519, 0.798, 1.819], [2.19, 9.383, 7.7], [9.546, 0.401, 7.755], [0.866, 8.902, 1.94]], "H": [[1.755, 2.142, 7.005], [9.472, 2.889, 4.389], [9.154, 3.346, 0.555], [7.403, 7.965, 3.261], [1.741, 7.471, 6.143], [7.061, 4.272, 5.077], [4.215, 6.675, 9.191], [10.164, 0.822, 6.973], [9.237, 1.586, 1.132], [7.119, 5.879, 5.796], [1.104, 0.516, 0.724], [8.994, 1.331, 5.284], [5.514, 10.135, 0.933], [4.923, 8.41, 9.833], [6.219, 8.731, 7.28], [0.027, 6.802, 9.583]], "N": [[3.132, 0.826, 3.96], [4.582, 3.037, 8.899], [5.769, 8.127, 4.474], [8.701, 0.415, 2.772], [3.895, 7.068, 6.282], [1.96, 5.158, 7.232], [1.535, 3.134, 2.714], [4.046, 0.217, 8.787], [4.386, 4.318, 6.349], [4.632, 1.627, 6.258], [4.606, 4.492, 1.32], [4.504, 5.778, 3.831], [6.034, 9.602, 6.788], [2.379, 4.345, 10.02], [2.972, 8.21, 3.827], [0.093, 3.536, 9.049], [4.572, 3.053, 3.753], [4.366, 5.76, 8.769], [0.796, 0.18, 4.358], [2.369, 2.552, 7.705], [6.554, 2.403, 1.923], [6.112, 0.629, 4.107], [3.951, 1.741, 1.165], [8.328, 9.181, 5.102]], "Si": [[3.92, 4.368, 4.679], [9.503, 9.429, 3.989], [4.815, 2.894, 2.042], [4.079, 4.465, 9.851], [1.342, 4.228, 1.224], [4.509, 0.118, 7.076], [6.724, 9.5, 5.209], [4.15, 1.627, 9.746], [1.638, 1.317, 3.199], [5.325, 5.689, 2.33], [6.944, 0.821, 2.591], [1.665, 3.937, 8.471], [4.187, 7.279, 4.705], [3.7, 5.714, 7.16], [2.365, 9.644, 4.743], [4.021, 2.896, 7.218], [4.629, 1.512, 4.514]]}}, "structure_relaxed_by_dft": {"cubic_cell_side_angstrom": 10.181, "positions_angstrom": {"C": [[9.272, 7.023, 9.105], [3.077, 8.213, 2.392], [9.739, 6.098, 4.395], [2.91, 9.605, 6.533], [7.717, 5.232, 9.947], [8.827, 4.598, 6.309], [7.548, 10.105, 0.003], [0.844, 7.648, 6.682], [2.839, 9.584, 8.992], [1.447, 4.337, 3.474], [9.2, 6.4, 7.768], [2.039, 4.435, 4.817], [1.376, 4.93, 5.915], [8.251, 2.452, 7.566], [0.154, 8.064, 2.871], [7.855, 4.587, 8.672], [7.029, 3.039, 0.765], [0.376, 6.649, 3.264], [5.671, 7.602, 2.094], [10.09, 3.587, 0.082], [8.553, 5.194, 7.637], [2.118, 8.538, 1.384], [9.912, 9.285, 8.179], [6.611, 9.802, 1.138], [9.133, 2.378, 5.268], [0.9, 8.707, 7.537], [7.716, 1.08, 9.416], [1.056, 5.431, 2.674], [7.634, 7.769, 0.429], [2.855, 8.93, 0.117], [4.339, 8.135, 1.729], [9.167, 8.506, 9.034], [8.16, 6.573, 10.042], [8.183, 8.901, 9.894], [0.652, 0.229, 1.677], [7.825, 5.516, 3.012], [10.126, 5.475, 5.771], [4.193, 8.582, 0.438], [10.031, 6.664, 6.697], [7.295, 2.398, 9.706], [8.815, 3.074, 6.37], [6.655, 8.279, 1.229], [7.247, 4.414, 0.838], [7.709, 5.08, 5.348], [7.038, 5.125, 2.088], [8.411, 5.721, 4.19], [8.457, 1.161, 8.124], [6.335, 7.833, 3.384], [7.635, 3.209, 8.581], [9.538, 0.84, 1.853], [2.163, 9.382, 7.68], [9.521, 0.362, 7.724], [0.829, 8.895, 1.899]], "H": [[1.762, 2.124, 6.991], [9.499, 2.876, 4.374], [9.132, 3.28, 0.478], [7.416, 7.915, 3.332], [1.737, 7.428, 6.104], [7.065, 4.256, 5.034], [4.22, 6.709, 9.194], [10.119, 0.763, 6.908], [9.265, 1.673, 1.212], [7.07, 5.834, 5.828], [1.095, 0.524, 0.721], [8.954, 1.316, 5.231], [5.587, 10.145, 0.924], [4.983, 8.583, 9.887], [6.194, 8.708, 7.283], [0.083, 6.734, 9.528]], "N": [[3.126, 0.844, 3.988], [4.559, 3.057, 8.9], [5.753, 8.14, 4.515], [8.716, 0.433, 2.792], [3.885, 7.098, 6.293], [1.954, 5.162, 7.221], [1.529, 3.101, 2.707], [4.015, 0.236, 8.775], [4.395, 4.339, 6.35], [4.644, 1.637, 6.263], [4.56, 4.505, 1.334], [4.494, 5.797, 3.835], [6.028, 9.597, 6.81], [2.36, 4.342, 10.018], [2.962, 8.221, 3.819], [0.094, 3.512, 8.997], [4.588, 3.064, 3.765], [4.339, 5.783, 8.781], [0.793, 0.172, 4.361], [2.374, 2.555, 7.684], [6.558, 2.396, 1.953], [6.105, 0.628, 4.121], [3.984, 1.741, 1.176], [8.319, 9.191, 5.105]], "Si": [[3.94, 4.38, 4.678], [9.5, 9.415, 3.99], [4.829, 2.913, 2.052], [4.06, 4.48, 9.861], [1.285, 4.206, 1.203], [4.508, 0.123, 7.07], [6.72, 9.505, 5.227], [4.185, 1.635, 9.758], [1.633, 1.326, 3.203], [5.298, 5.729, 2.311], [6.956, 0.822, 2.609], [1.657, 3.94, 8.455], [4.183, 7.295, 4.707], [3.692, 5.731, 7.166], [2.357, 9.648, 4.747], [4.03, 2.91, 7.216], [4.637, 1.523, 4.521]]}}, "run_times": ["melt and quenches on learned NEPs in LAMMPS, and an anneal on PET-MAD-S 1.6, 6 runs (110 to 112 atoms): 4,002 to 4,963 s each on 4 vCPUs (AMD EPYC).", "r²SCAN+rVV10 relaxation in VASP, 5 runs (110 to 112 atoms): 333 to 860 s each on 16 vCPUs (AMD EPYC, Intel Xeon).", "r²SCAN response to a field in VASP, 2 runs (111 to 112 atoms): 1,338 to 2,068 s each on 16 vCPUs (AMD EPYC).", "r²SCAN response to a field in VASP (again, by damped steps, as the Born charges had missed their sum rule) (111 atoms): 7,340 s on 16 vCPUs (AMD EPYC).", "r²SCAN+rVV10 force constants in VASP (111 atoms): 674 s on 16 vCPUs (AMD EPYC).", "r²SCAN+rVV10 elastic constants in VASP, 5 runs (110 to 112 atoms): 489 to 1,295 s each on 16 vCPUs (AMD EPYC, Intel Xeon).", "HSE06 levels in VASP, 4 runs (110 to 112 atoms): 98 to 548 s each on 16 vCPUs (AMD EPYC).", "r²SCAN optical spectrum in VASP, 4 runs (110 to 112 atoms): 243 to 468 s each on 16 vCPUs (AMD EPYC, Intel Xeon).", "r²SCAN response to a field in VASP (again, by damped steps, as the Born charges had missed their sum rule), with no result: 8,709 s on 16 vCPUs (Intel Xeon).", "r²SCAN response to a field in VASP, with no result, 2 runs: 37 to 4,672 s each on 16 vCPUs (AMD EPYC, Intel Xeon)."]}